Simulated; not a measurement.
{"subject": "SnO₂ with Nb on 6.25% of the Sn sites (1.7×10²¹ cm⁻³)", "series": ["Dopants on 6.25% of the Sn sites of SnO₂ (1.7×10²¹ cm⁻³)", "Nb on Sn in SnO₂"], "host": {"name": "SnO₂", "space_group": "P4_2/mnm", "conventional_vectors_ang": {"a": [4.759, 0.0, 0.0], "b": [0.0, 4.759, 0.0], "c": [0.0, 0.0, 3.201]}, "about": "Its lattice was relaxed beforehand in our DFT code, with r²SCAN.", "conduction_edge_at": "Γ", "valence_edge_at": "Γ"}, "cell": {"about": "One neutral dopant in a periodic cell with the undoped lattice, so the dopants form an ordered array, all of them substitutional, with no pairs, clusters or compensating defects. It doesn't show whether so much can be dissolved, or how much of it would be active in a real sample. In particular, one neutral dopant can't form a negative DX centre by taking another's electron.", "formula": "Sn15O32Nb", "nearest_dopants_apart_ang": 9.3, "vectors_ang": [[4.759, 4.759, 6.402], [-4.759, 4.759, -6.402], [-4.759, -4.759, 6.402]]}, "structure": {"method": "r²SCAN in VASP 6.6.1 (our patched build), on a k-mesh of 3×3×3, through Γ, with our own optimiser. PBEsol first relaxed 6 starts with no symmetry in a cell of 72 atoms: the dopant on its site, with its neighbours moved out or in, with a bond broken in either of two ways, and shaken. r²SCAN then relaxed the lowest few there, each with the symmetry that it nearly had, and the best once more with no symmetry and a bond stretched. The lowest, and up to three others that might be lower at this concentration, were then relaxed in this cell. A form with less symmetry is taken only if it's lower by about 0.03 eV. In r²SCAN, a dopant whose valence differs from the replaced atom's began with a moment, and unless one is given lost it, or was lower without it. A hybrid's own relaxation, which wasn't run, might trap a carrier that this leaves free. On a k-mesh of 5×5×5, through Γ, the best form's forces were large, so it was relaxed again there.", "site": "Sn site, beside 6 O", "point_group": "mmm", "keeps_the_site's_symmetry": true, "dopant's_move_ang": 0.0, "bonds_ang": ["O 2.020", "O 2.020", "O 2.045", "O 2.045", "O 2.045", "O 2.045"], "moment_bohr_magnetons": 0.77, "the_replaced_atom's_bonds_ang": ["O 2.058", "O 2.058", "O 2.067", "O 2.067", "O 2.067", "O 2.067"], "atoms_near_the_dopant_ang": ["Nb 0.000 0.000 0.000", "O 1.428 1.428 0.000", "O -1.428 -1.428 0.000", "O -0.913 0.913 1.586", "O 0.913 -0.913 -1.586", "O 0.913 -0.913 1.586", "O -0.913 0.913 -1.586", "Sn 0.000 0.000 3.213", "Sn 0.000 0.000 -3.213", "O -3.306 1.454 0.000", "O -1.454 3.306 0.000", "O 1.454 -3.306 0.000", "O 3.306 -1.454 0.000", "Sn -2.376 2.376 1.599", "Sn 2.376 -2.376 -1.599", "Sn 2.376 -2.376 1.599", "Sn -2.376 2.376 -1.599", "Sn 2.382 2.382 1.603", "Sn -2.381 -2.381 -1.603", "Sn -2.381 -2.381 1.603", "Sn 2.382 2.382 -1.603", "O 1.455 1.455 3.198", "O -1.455 -1.455 -3.198", "O 1.455 1.455 -3.198", "O -1.455 -1.455 3.198"]}, "lattice_strain": {"method": "r²SCAN in VASP 6.6.1 (our patched build): the doped cell's stress, less the undoped cell's and corrected for the plane waves' cutoff and the forces left on its atoms, over the host's stiffness. This is the strain that would free the cell, to first order, averaged over the dopant's orientations. It includes the free carriers' own effect. The bands below are at the undoped lattice, and the gap's further change is the undoped host's under this strain, in r²SCAN.", "known_error": "Against measured lattices, for 17 dopants in Si, Ge, diamond, GaAs, GaSb and two oxides, the median error in the strain over the dopants' density was 0.25 Å³, or 9%, with every sign right, which passed our check. In those oxides, Nb's in SrTiO₃ was 1% too large, and Sn's in In₂O₃ 37% too small. It has no layered host. ", "by_axis_percent": {"across c": -0.029, "along c": 0.253}, "gap's_further_change_eV": -0.03}, "bands": {"method": "Each method is a self-consistent run in VASP 6.6.1 (our patched build) on the structure above, with a Gaussian smearing of 0.08 eV and no spin–orbit coupling. Our own script unfolds its orbitals by projecting them on the host's Bloch states. A doped cell's band edge is where most of the weight of the host's edge state has gone, so the dopant's own states may lie in the gap beyond it. Where the dopant splits degenerate states, an edge or valley is the mean of those that fold onto one k-point of the cell. Changes are from the same cell with no dopant, and an edge's own shift is against the mean potential at the cores of the host's atoms beyond the dopant's neighbours. A share on an atom is that of the weight within all the atoms' spheres. Carriers count as free where over half of their orbital (or 35%, if that gives a whole number of them) lies on the host's few states nearest the edge, or nearly all on its nearest dozen, and the edge itself holds some. Two filled orbitals that share one such state evenly count as one. The plane waves reach 430 eV, with the PAW files Nb_sv, O_GW and Sn_d. The undoped host's Fermi surface for that many carriers comes from fine k-meshes of its primitive cell, in the same method, at 0 K, and gives the rigid bands' values. The unfolded band's shift and slope at one pair of k-points then give the values with the dopant, and those with the same carriers in a uniform background in its place. Those points lie away from the array's Bragg planes, on HSE06's surface for the nearest of 0.5, 1, 2 or 3 carriers in the cell. An ordered array also slows an orbital just by mixing in the host's states that it folds nearby, as a random alloy wouldn't. So the slope is divided by that which the same mixture of up to 14 of the nearest would have in the rigid bands. The Fermi level and the edges keep the array's repulsion between those states, except among nearly level ones, whose mean is taken. The optical mass is ne²/ε₀ωp², with ωp unscreened, so a measured plasma edge lies lower by about √ε∞. It has no enhancement by phonons. None of these functionals has the carriers' dynamical screening, which narrows a real doped crystal's gap, and only the hybrid has part of their exchange. The absorption edge is the lowest vertical transition that the carriers don't block, whether or not it's allowed, with no excitons or band tails. The band that holds no carriers is taken to shift as its edge does. The array folds host states near the conduction edge onto each other, and the dopant's self-consistent potential mixes them. The scattering potential is the root-mean-square matrix element between those that first become nearly level, about 1.90 eV from the edge and 0.82 Å⁻¹ apart, times the cell's volume. Where a second band is nearly level at the same wavevector, the mean includes the element with it too, which may be zero by symmetry. In the Born approximation the rate of scattering between them goes as its square. It isn't a mobility, and says nothing of scattering between other states. It's left out where the dopant mixes them strongly with further levels. Levels are from the doped cell's valence edge, and their ranges are over the k-points that were run. The dopant's own are the states with over a quarter of their weight on it, within the energies that were looked at.", "known_error": "The masses missed our check against measured plasma energies: for 10 pairs of host and dopant, HSE06's median error was 32%, and the meta-GGAs' 19 to 34%. In HSE06, Mo in In₂O₃ got no mass, and counts as a miss. P in Ge was within 1%, Sn in In₂O₃ about 10% too light, C in GaAs 45% too heavy, and Nb in SrTiO₃ 65% too light. Two labs' masses for Al in ZnO themselves differ by a factor of 1.8. The rise of the absorption edge, or of the Fermi level over the valence edge, missed our check: for 10 donors in oxides and GaN, HSE06's was always above the measured one, by a median of 0.24 eV, or 82%, and the meta-GGAs' by 0.23 to 0.29 eV. It had the right order in 39 of the 41 pairs of one lab's samples that differ by over 0.05 eV. The gap's narrowing by carriers missed our check: for Si in β-Ga₂O₃ and Zn in GaAs, HSE06 gave only about 12% of that inferred from measurements, and the meta-GGAs about 5%. Which of a dopant's carriers are bound, and its own levels, weren't checked against measurements, and one dopant in a cell can't be a mixture of charge states. Mo on 6.25% of In₂O₃'s In sites has no free electrons here in HSE06, though measured Mo-doped films have 2 to 5×10²⁰ cm⁻³. In our tests on F in ZnO and Al in Si, a cutoff of 620 eV with finer grids moved the meta-GGAs' change of gap, Fermi level and mass by at most 1%. For Al in 54 atoms of Si, a finer k-mesh moved HSE06's by 3%, 1% and under 1%. The array's shape matters. For 147 dopants in two shapes of cell, scaled to one concentration, r²SCAN's change of gap differed by a median of 0.012 eV (28% of it), and for one in ten by over 0.04 eV, or more than its own size. Between two shapes of cell, for 120 donors and acceptors in r²SCAN, the dopant's effect on the Fermi level differed by a median of 0.006 eV (2% of its depth), and for one in ten by over 0.04 eV (9%). Its effect on the mass differed by under 4% of the mass for nine in ten. ", "HSE06, a screened hybrid": {"k_mesh": "2×2×2, shifted off Γ", "spin": "It was started with a moment, and the array's moments are all parallel. An edge's level is the two spins' mean.", "outcome": "It gives no free carriers.", "moment_bohr_magnetons": {"cell": 1.0, "in_the_dopant's_sphere": 0.76, "in_its_neighbours'": -0.06}, "undoped_gap_eV": 2.827, "gap_change_eV": 0.246, "conduction_edge": {"shift_eV": 0.27, "weight_kept_percent": 78, "on_the_dopant_percent": 6.5, "split_in_the_majority_spin_between": [{"shift_eV": 0.021, "weight_percent": 15}, {"shift_eV": 0.282, "weight_percent": 78}], "minority_spin_over_majority_eV": -0.023}, "valence_edge": {"shift_eV": 0.024, "weight_kept_percent": 99, "on_the_dopant_percent": 0.0, "minority_spin_over_majority_eV": -0.008}, "gap_between_the_cell's_filled_and_empty_bands_at_the_k_points_run_eV": 0.055, "conduction_band_at_the_level_that_one_electron_for_each_dopant_would_reach": {"slope_over_the_undoped_band's": 0.98, "with_only_the_seven_nearest_put_down_to_the_array": 0.96, "with_the_array's_own_slowing": 0.92, "weight_kept_percent": 93, "on_the_dopant_percent": 0.9, "mostly_in_its_shell": "d", "on_the_replaced_atom_when_undoped_percent": 3.3}, "scattering_potential_for_electrons_eV_ang3": 46.0, "impurity_bands_in_the_gap": [{"spin": "majority", "mean_eV": 2.95, "range_eV": [2.82, 3.01], "filled_percent": 100, "on_the_dopant_percent": 76, "on_its_neighbours_percent": 5, "can_hold_electrons": 1}], "dopant's_own_levels": [{"shell": "d", "lies": "in the gap", "spin": "majority", "mean_eV": 2.95, "range_eV": [2.94, 2.96], "filled_percent": 100, "on_the_dopant_percent": 76}, {"shell": "d", "lies": "in the conduction band", "spin": "majority", "mean_eV": 5.7, "range_eV": [5.44, 5.87], "filled_percent": 0, "on_the_dopant_percent": 70}, {"shell": "d", "lies": "in the conduction band", "spin": "minority", "mean_eV": 6.03, "range_eV": [5.68, 6.31], "filled_percent": 0, "on_the_dopant_percent": 57}], "energies_looked_at_eV": [-1.2, 6.6], "notes": ["The cell's own gap is narrower than that between these edges, since other states lie between them."]}, "r²SCAN, a meta-GGA": {"k_mesh": "5×5×5, through Γ", "spin": "It was started with a moment, and the array's moments are all parallel. An edge's level is the two spins' mean.", "outcome": "States that aren't host-like lie at the Fermi level and pin it, so each dopant gives about 0.19 free electrons to the host's conduction band, or 3.3×10²⁰ cm⁻³. That is our estimate of what the band holds once it has one Fermi level with those states, whose own levels are held fixed. The run's coarse k-mesh counts 0.23. It's more sensitive still to the dopant's bonds, which are r²SCAN's in every method. ", "moment_bohr_magnetons": {"cell": 0.77, "in_the_dopant's_sphere": 0.57, "in_its_neighbours'": -0.05}, "undoped_gap_eV": 1.787, "gap_change_eV": 0.241, "conduction_edge": {"shift_eV": 0.216, "weight_kept_percent": 90, "on_the_dopant_percent": 1.8, "minority_spin_over_majority_eV": 0.023}, "valence_edge": {"shift_eV": -0.025, "weight_kept_percent": 100, "on_the_dopant_percent": 0.0, "minority_spin_over_majority_eV": -0.002}, "free_electrons": {"with_the_dopant": {"fermi_level_above_the_conduction_edge_eV": 0.603, "fermi_level_above_the_valence_edge_eV": 2.632, "absorption_edge's_rise_eV": 0.933}, "undoped_with_rigid_bands": {"fermi_level_above_the_conduction_edge_eV": 0.658, "absorption_edge's_rise_eV": 0.746, "optical_mass_in_electron_masses": 0.309, "optical_mass_by_axis": {"across c": 0.331, "along c": 0.273}, "unscreened_plasma_energy_eV": 1.21, "states_at_the_fermi_level_per_eV_cm3": 8.8e+20}, "rigid_bands'_change_with_spin_orbit_coupling": {"fermi_level's_depth_eV": -0.001, "optical_mass_percent": 0}}, "conduction_band_at_the_level_that_0.5_electrons_for_each_dopant_would_reach": {"slope_over_the_undoped_band's": 0.98, "with_only_the_seven_nearest_put_down_to_the_array": 0.96, "with_the_array's_own_slowing": 0.92, "weight_kept_percent": 93, "on_the_dopant_percent": 1.0, "mostly_in_its_shell": "d", "on_the_replaced_atom_when_undoped_percent": 3.3}, "dopant's_own_levels": [{"shell": "d", "lies": "in the conduction band", "spin": "majority", "mean_eV": 2.6, "range_eV": [2.41, 2.66], "filled_percent": 77, "on_the_dopant_percent": 74}, {"shell": "d", "lies": "in the conduction band", "spin": "majority", "mean_eV": 4.05, "range_eV": [3.77, 4.23], "filled_percent": 0, "on_the_dopant_percent": 70}, {"shell": "d", "lies": "in the conduction band", "spin": "minority", "mean_eV": 4.3, "range_eV": [3.97, 4.79], "filled_percent": 0, "on_the_dopant_percent": 65}], "energies_looked_at_eV": [-1.2, 5.5], "notes": ["The sampled k-points lie too far beyond this Fermi surface to give a mass with the dopant."]}, "TASK, a meta-GGA made for band gaps": {"k_mesh": "5×5×5, through Γ", "spin": "It was started with a moment, and the array's moments are all parallel. An edge's level is the two spins' mean.", "outcome": "States that aren't host-like lie at the Fermi level and pin it, so each dopant gives about 0.06 free electrons to the host's conduction band, or 1.0×10²⁰ cm⁻³. That is our estimate of what the band holds once it has one Fermi level with those states, whose own levels are held fixed. The run's coarse k-mesh counts 0.05. It's more sensitive still to the dopant's bonds, which are r²SCAN's in every method. ", "moment_bohr_magnetons": {"cell": 0.95, "in_the_dopant's_sphere": 0.76, "in_its_neighbours'": -0.13}, "undoped_gap_eV": 2.658, "gap_change_eV": 0.222, "conduction_edge": {"shift_eV": 0.219, "weight_kept_percent": 80, "on_the_dopant_percent": 6.2, "split_in_the_majority_spin_between": [{"shift_eV": 0.191, "weight_percent": 80}, {"shift_eV": 0.4, "weight_percent": 12}], "minority_spin_over_majority_eV": 0.056}, "valence_edge": {"shift_eV": -0.003, "weight_kept_percent": 100, "on_the_dopant_percent": 0.0, "minority_spin_over_majority_eV": -0.011}, "free_electrons": {"with_the_dopant": {"fermi_level_above_the_conduction_edge_eV": 0.273, "fermi_level_above_the_valence_edge_eV": 3.153, "absorption_edge's_rise_eV": 0.535}, "undoped_with_rigid_bands": {"fermi_level_above_the_conduction_edge_eV": 0.296, "absorption_edge's_rise_eV": 0.337, "optical_mass_in_electron_masses": 0.29, "optical_mass_by_axis": {"across c": 0.31, "along c": 0.256}, "unscreened_plasma_energy_eV": 0.702, "states_at_the_fermi_level_per_eV_cm3": 5.6e+20}}, "conduction_band_at_the_level_that_one_electron_for_each_dopant_would_reach": {"slope_over_the_undoped_band's": 0.97, "with_only_the_seven_nearest_put_down_to_the_array": 0.96, "with_the_array's_own_slowing": 0.91, "weight_kept_percent": 91, "on_the_dopant_percent": 1.6, "mostly_in_its_shell": "d", "on_the_replaced_atom_when_undoped_percent": 3.3}, "dopant's_own_levels": [{"shell": "d", "lies": "in the conduction band", "spin": "majority", "mean_eV": 3.11, "range_eV": [3.01, 3.16], "filled_percent": 95, "on_the_dopant_percent": 76}, {"shell": "d", "lies": "in the conduction band", "spin": "majority", "mean_eV": 4.65, "range_eV": [4.37, 4.85], "filled_percent": 0, "on_the_dopant_percent": 72}, {"shell": "d", "lies": "in the conduction band", "spin": "minority", "mean_eV": 5.35, "range_eV": [4.91, 5.87], "filled_percent": 0, "on_the_dopant_percent": 64}], "energies_looked_at_eV": [-1.2, 6.4], "notes": ["The sampled k-points lie too far beyond this Fermi surface to give a mass with the dopant."]}, "LAK, a meta-GGA made for gaps and bonding": {"k_mesh": "5×5×5, through Γ", "spin": "It was started with a moment, and the array's moments are all parallel. An edge's level is the two spins' mean.", "outcome": "States that aren't host-like lie at the Fermi level and pin it, so each dopant gives about 0.07 free electrons to the host's conduction band, or 1.2×10²⁰ cm⁻³. That is our estimate of what the band holds once it has one Fermi level with those states, whose own levels are held fixed. The run's coarse k-mesh counts 0.07. It's more sensitive still to the dopant's bonds, which are r²SCAN's in every method. ", "moment_bohr_magnetons": {"cell": 0.92, "in_the_dopant's_sphere": 0.7, "in_its_neighbours'": -0.05}, "undoped_gap_eV": 2.191, "gap_change_eV": 0.22, "conduction_edge": {"shift_eV": 0.219, "weight_kept_percent": 83, "on_the_dopant_percent": 4.8, "split_in_the_majority_spin_between": [{"shift_eV": 0.201, "weight_percent": 83}, {"shift_eV": 0.457, "weight_percent": 9}], "minority_spin_over_majority_eV": 0.036}, "valence_edge": {"shift_eV": -0.001, "weight_kept_percent": 100, "on_the_dopant_percent": 0.0, "minority_spin_over_majority_eV": -0.003}, "free_electrons": {"with_the_dopant": {"fermi_level_above_the_conduction_edge_eV": 0.319, "fermi_level_above_the_valence_edge_eV": 2.73, "absorption_edge's_rise_eV": 0.584}, "undoped_with_rigid_bands": {"fermi_level_above_the_conduction_edge_eV": 0.344, "absorption_edge's_rise_eV": 0.39, "optical_mass_in_electron_masses": 0.281, "optical_mass_by_axis": {"across c": 0.3, "along c": 0.249}, "unscreened_plasma_energy_eV": 0.769, "states_at_the_fermi_level_per_eV_cm3": 5.7e+20}}, "conduction_band_at_the_level_that_one_electron_for_each_dopant_would_reach": {"slope_over_the_undoped_band's": 0.97, "with_only_the_seven_nearest_put_down_to_the_array": 0.96, "with_the_array's_own_slowing": 0.92, "weight_kept_percent": 92, "on_the_dopant_percent": 1.2, "mostly_in_its_shell": "d", "on_the_replaced_atom_when_undoped_percent": 3.4}, "dopant's_own_levels": [{"shell": "d", "lies": "in the conduction band", "spin": "majority", "mean_eV": 2.69, "range_eV": [2.6, 2.75], "filled_percent": 93, "on_the_dopant_percent": 76}, {"shell": "d", "lies": "in the conduction band", "spin": "majority", "mean_eV": 4.37, "range_eV": [4.02, 4.57], "filled_percent": 0, "on_the_dopant_percent": 71}, {"shell": "d", "lies": "in the conduction band", "spin": "minority", "mean_eV": 4.79, "range_eV": [4.45, 5.24], "filled_percent": 0, "on_the_dopant_percent": 65}], "energies_looked_at_eV": [-1.2, 5.9], "notes": ["The sampled k-points lie too far beyond this Fermi surface to give a mass with the dopant."]}, "agreement": "The methods disagree on the number of free carriers. At the undoped lattice the gap widens in HSE06, r²SCAN, TASK and LAK."}, "run_times": ["PBEsol relaxation of a doped cell in VASP, 6 runs (72 atoms): 274 to 1,068 s each on 16 vCPUs (AMD EPYC, Intel Xeon).", "r²SCAN relaxation of a doped cell in VASP, 8 runs (48 to 72 atoms): 722 to 4,486 s each on 32 vCPUs (AMD EPYC, Intel Xeon).", "r²SCAN stress of the doped cell in VASP, 2 runs (48 atoms): 1,733 to 2,400 s each on 32 vCPUs (AMD EPYC).", "r²SCAN stress of the undoped cell in VASP (48 atoms): 475 s on 32 vCPUs (AMD EPYC).", "r²SCAN bands of the doped cell in VASP (48 atoms): 963 s on 32 vCPUs (Intel Xeon).", "r²SCAN bands of the undoped cell in VASP (48 atoms): 453 s on 32 vCPUs (AMD EPYC).", "TASK bands of the doped cell in VASP (48 atoms): 1,659 s on 32 vCPUs (AMD EPYC).", "TASK bands of the undoped cell in VASP (48 atoms): 448 s on 32 vCPUs (AMD EPYC).", "LAK bands of the doped cell in VASP (48 atoms): 769 s on 32 vCPUs (AMD EPYC).", "LAK bands of the undoped cell in VASP (48 atoms): 436 s on 32 vCPUs (AMD EPYC).", "HSE06 bands of the doped cell in VASP (48 atoms): 6,585 s on 32 vCPUs (AMD EPYC).", "HSE06 bands of the undoped cell in VASP (48 atoms): 1,456 s on 32 vCPUs (Intel Xeon)."]}